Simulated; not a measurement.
{"formula": "TiRuPtZn", "space_group": "F-43m", "property": "Bader charges", "method": {"name": "r²SCAN, with Bader's analysis of the density", "program": "our DFT code", "known_error": "In our tests on over 100 crystals, our DFT code's and VASP's mean charges of an element differed by 0.01 e in the median, and by about 0.3 e at most, in perchlorates, where our DFT code's match a calculation with all the electrons."}, "notes": ["A Bader charge is not an oxidation state: in a salt it's usually smaller, and in an alloy it also counts how the atoms share the space.", "Our own script averages the atoms' charges, and gives any maximum of the density on a bond between two like atoms of a non-metal or metalloid to those atoms.", "Electrons between the atoms, as in an electride, count as an atom's unless the density has a maximum there.", "The values leave out spin–orbit coupling."], "values": {"mean_charges_e": {"Ti": 1.56, "Ru": -0.63, "Pt": -1.34, "Zn": 0.4}, "mean_basin_volumes_Å3": {"Ti": 8.8, "Ru": 17.2, "Pt": 20.0, "Zn": 10.6}}, "structure": {"cell": {"a": 6.096}, "sites": [["Ti", "4a", 0, 0, 0], ["Ru", "4c", 0.25, 0.25, 0.25], ["Pt", "4d", 0.75, 0.75, 0.75], ["Zn", "4b", 0.5, 0.5, 0.5]], "relaxed_in": "r²SCAN", "starting_structure": "a calculated one from the Alexandria database"}, "ground_state": {"method": "r²SCAN", "program": "our DFT code", "energy_above_hull_meV_per_atom": 0, "magnetic_order": "none"}, "run_times": {"this_property": ["Our DFT code, r²SCAN single point with Bader charges (4 atoms, 16×16×16 k-mesh): 17 s on 4 vCPUs (AMD EPYC)."]}}